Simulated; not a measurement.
{"formula": "DyCoO3", "space_group": "Pnma", "property": "relaxed structure and formation energy", "method": {"name": "r²SCAN+U (U = 2.3 eV on Co)", "program": "our DFT code", "known_error": "On oxides and halides with a U in our tests, it missed measured formation enthalpies by 0.03 eV per atom and volumes by 1% on average. Its competing phases and elements may have used any of our builds. Put on one zero, their energies agreed within 0.13 meV per atom in nine of ten, but about one magnetic run in fifty ended in another state."}, "notes": ["A learned potential took the relaxation's first steps, and DFT finished it. No distortion of lower symmetry was looked for, except any that an order of spins or orbitals brings, so the crystal may be unstable against one.", "The hull is built from a list of measured and predicted phases of these elements, in the same method. Most of those were relaxed by a learned potential and then loosely by DFT, which in a few left the potential's cell as it was.", "The energies of the metals with a U, and of O₂, F₂ and Cl₂, each have a shift that is fitted to measured formation enthalpies.", "A label such as O1 counts that element's sites, in the structure's order.", "The formation energy is relative to hcp Dy (taken without spin, though weak 5d moments would lower that metal by about 20 meV per atom in r²SCAN with 4f frozen), Co's fitted energy and O₂'s fitted energy.", "Dy is calculated as trivalent, with its 4f electrons held in the core, so their moment and levels are left out. Its PAW file is pslibrary's, regenerated with an added f projector that was set by agreement with VASP.", "Holding 4f in the core leaves false steps in formation energy from one lanthanide to the next. In our tests against measurement, and relative to La₂O₃, the sesquioxides in plain r²SCAN are bound too weakly by 0.4 eV for each Pr, 0.25 for Nd and 0.1 for Sm, and too strongly by up to 0.1 for Tb to Er and 0.2 for Tm. Gd's and Lu's, with 4f in the valence, are 0.15 and 0.2 too weak on that scale. The steps are smaller in alloys. The energy above the hull mostly cancels these steps. A frozen 4f shell overstates the lanthanides' contraction. In our r²SCAN tests against measured cells, insulators' volumes were typically 2% too large with Pr or Nd and 1 to 2% too small with Dy to Tm, against 0.5% too large with Y, La or Lu.", "In a compound of low-spin Fe, Co or Ni without moments, the gap in r²SCAN+U can be too wide as well as too narrow."], "caution": "Some of these results are doubtful; see the notes after them.", "values": {"formation_energy_eV_per_atom": -2.624, "energy_above_hull_meV_per_atom": 0, "band_gap_eV": 1.91, "gap_is_direct": false, "least_direct_gap_eV": 1.93, "density_g_per_cm3": 8.77, "volume_Å3_per_atom": 10.2, "magnetic_order_without_4f_moments": "none", "dimensions_of_bonding": 3, "is_polar": false, "nearest_neighbours_Å": {"Co–O": 1.91, "Dy–O": 2.22}, "neighbours": {"Dy": "8 O at 2.22 to 2.56 Å [1 more O at 3.01 Å]", "Co": "6 O (2 at 1.91, 2 at 1.93 and 2 at 1.94 Å) [CoO₆ octahedron]", "O1": "2 Co at 1.91 Å (149° apart) and 2 Dy at 2.22 and 2.27 Å", "O2": "2 Co at 1.93 and 1.94 Å (148° apart) and 3 Dy (1 at 2.27, 1 at 2.43 and 1 at 2.56 Å)"}, "shortest_distances_of_other_pairs_Å": {"Dy–Co": 2.97, "Dy–Dy": 3.6, "Co–Co": 3.68}, "lowest_mixture_of_other_formulas": [{"formula": "Co3O4", "space_group": "Fd-3m", "share_of_atoms": 0.467, "formation_energy_eV_per_atom": -1.309, "structure_is_from": "the Materials Project"}, {"formula": "Dy2O3", "space_group": "Ia-3", "share_of_atoms": 0.333, "formation_energy_eV_per_atom": -4.0, "structure_is_from": "the Materials Project"}, {"formula": "Dy2O2(O2)", "space_group": "C2/m", "share_of_atoms": 0.2, "formation_energy_eV_per_atom": -3.373, "structure_is_by_analogy": true}]}, "measured": ["Measured at an unlisted temperature: a = 5.410 Å, b = 7.397 Å and c = 5.170 Å (Alonso et al., Journal of Materials Chemistry 16, 1555, 2006; COD 7221401). The relaxed volume is 1.4% smaller. In the measured cell, the relaxed fractional coordinates put every atom within 0.02 Å of its measured place.", "The measured magnetic order of its Dy atoms is antiferromagnetic, non-collinear, with A-type and G-type components, at 0.25 K, by neutron diffraction, on a powder (Knížek et al., arXiv:1309.2739, 2013). The calculation holds the 4f electrons of Dy in the core, and so leaves out their moments.", "The measured ordered moment of its Dy atoms is 9.1 ± 0.2 μB, at 0.25 K, by neutron diffraction, on a powder (Knížek et al., arXiv:1309.2739, 2013). The calculation holds the 4f electrons of Dy in the core, and so leaves out their moments.", "The measured Néel temperature of its Dy atoms is 3.6 K, by neutron diffraction, on a powder (Knížek et al., arXiv:1309.2739, 2013). The calculation holds the 4f electrons of Dy in the core, and so leaves out their moments.", "The measured direction of the moments of its Dy atoms is 62° to either side of the 5.17 Å axis, in the plane normal to the 7.40 Å axis, at 0.25 K, by neutron diffraction, on a powder (Knížek et al., arXiv:1309.2739, 2013). The calculation holds the 4f electrons of Dy in the core, and so leaves out their moments.", "A real order can be non-collinear, or repeat over a longer distance than any of the few arrangements that are calculated.", "Measured: volume 10.35 Å³/atom (diffraction)."], "structure": {"cell": {"a": 5.402, "b": 7.362, "c": 5.132}, "sites": [["Dy", "4c", 0.0687, 0.25, 0.4818], ["Co", "4a", 0, 0, 0], ["O", "4c", 0.4749, 0.25, 0.5963], ["O", "8d", 0.2004, 0.5489, 0.6955]], "relaxed_in": "r²SCAN+U (U = 2.3 eV on Co)", "before_relaxation": {"source": "a measured one from the Crystallography Open Database", "space_group": "Pnma", "cell": {"a": 5.41, "b": 7.397, "c": 5.17}, "sites": [["Dy", "4c", 0.0653, 0.25, 0.4835], ["Co", "4a", 0, 0, 0], ["O", "4c", 0.4754, 0.25, 0.5926], ["O", "8d", 0.2011, 0.5474, 0.6963]]}}, "notes_on_the_results": {"notes": ["Through its 8 O, Dy shares faces with 2 Co, edges with 4 Dy and 4 Co, and corners with 6 Dy and 2 Co. Through its 6 O, Co shares faces with 2 Dy, edges with 4 Dy, and corners with 2 Dy and 6 Co (Co–O–Co 148 to 149°).", "Learned potentials relaxed some other structures of this formula and put them higher, and DFT didn't calculate them, so one may still be lower. The nearest is in space group R-3c, and is estimated to lie about 45 meV per atom higher.", "The relaxed crystal is itself among the listed phases, one from the Materials Project, and the Materials Project or the COD lists a sample in its space group.", "This is the lowest state found from six collinear starts. With the two compared states relaxed and with the full k-points, this state lies 364 meV per Co below parallel spins. Of the final runs with clear moments, the lowest is antiferromagnetic, with moments of up to 2.9 μB, and lies 139 meV per Co above the ground state.", "Occupations of the d shells' natural orbitals, out of 1 for each spin, with U = 2.3 eV on Co: Co, 0.99 × 3, 0.33, 0.32 in both spins.", "A run that starts from free atoms' orbitals, with high parallel spins, ends instead in a metal with moments of 1.9 μB. That lies 59 meV per atom above the lowest state that a search of the orbitals finds, with both on a starting guess that a learned potential had relaxed and DFT hadn't.", "The band gap is indirect, from a point near k = (0, 0.25, 0.2) to Γ. The least direct gap lies at a point near k = (0, 0.18, 0). Here k is in the reciprocal axes of the conventional cell."]}, "run_times": {"relaxation_and_ground_state": ["Our DFT code, r²SCAN+U single point, 12 runs (20 atoms): from 7 s (36 k-points, light settings) to 32 s (36 k-points, spin-polarised) on 4 vCPUs (AMD EPYC), summing to 4.8 min.", "Our DFT code, r²SCAN+U single point, 7 runs (spin-polarised): from 16 s (20 atoms, 90 k-points, light settings) to 73 s (20 atoms, 420 k-points) on 16 vCPUs (AMD EPYC), summing to 3.9 min.", "Our DFT code, r²SCAN+U search for the lowest filling of the orbitals, 2 runs (20 atoms, 18 k-points, spin-polarised, light settings): 9.7 to 12 min each on 4 vCPUs (AMD EPYC).", "Our DFT code, r²SCAN+U relaxation, 5 runs (20 atoms): from 18 s (54 k-points, spin-polarised, 5 steps) to 2.6 min (420 k-points, spin-polarised, 13 steps) on 16 vCPUs (AMD EPYC), summing to 4.6 min.", "Our DFT code, r²SCAN+U single point with band energies, 3 runs (20 atoms, 200 k-points): from 12 s (bands at 25 k-points) to 16 s (bands at 41 k-points) on 16 vCPUs, summing to 42 s.", "Together these used 4.2 vCPU-hours."]}}